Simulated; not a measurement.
{"formula": "LaNiIrSnP", "space_group": "P4/nmm", "property": "orbital make-up of the electronic states", "method": {"name": "r²SCAN, with Löwdin's projections of the states", "program": "our DFT code", "known_error": "In our tests on 61 crystals, our DFT code and VASP agreed within 0.05 eV on a centre and 1 point on a share nine times in ten, but another choice of orbitals often changes a share by 10 to 60% of itself, and typically moves a centre by 0.1 eV, or by 0.3 for an early metal's d and 0.7 for a metal's p."}, "notes": ["Our DFT code projects the states on free atoms' orbitals, made orthogonal by Löwdin's method, and our own script averages over energy, so counts and shares are approximate.", "A shell's centre is the mean energy of the middle 80% of its filled states, over all its element's atoms, and its marks are the means around their 10% and 90% points. Its count includes its share of the bonds, so a formally empty shell has one too.", "Energies are from the Fermi level, and states are counted down to −12 eV, or −17 for La 5d, Sn 5s, Sn 5p and P 3p. A shell may have gaps between its marks, so its centre is a mean and needn't be a level. Weight in a distant band can pull a mark far out, and the centre too.", "Densities of states are of both spins, and are converged to about 5%, except beside narrow peaks and in dips. Those at the Fermi level are averaged over about 0.1 eV, so beside a steep edge they take in its tail.", "The rest of the states lies in shells that aren't named, such as most elements' outer s, or in no orbital, as between the atoms. Most metals' empty p shells aren't projected on, so their neighbours' counts and shares take in part of that weight.", "The d shell of La is wide enough to take in part of the neighbours' states, so its weight in the filled states and at the Fermi level can be too high.", "The f shell of La is empty in the free atom, so its count is mixed in from other states, and its weight in the filled states and at the Fermi level depends much on the projection.", "These states are calculated without spin–orbit coupling, which would split Ir 5d and Sn 5p."], "structure": {"origin_choice": 2, "cell": {"a": 4.344, "c": 9.898}, "sites": [["La", "2c", 0.25, 0.25, 0.2735], ["Ni", "2c", 0.25, 0.25, 0.5838], ["Ir", "2a", 0.75, 0.25, 0], ["Sn", "2c", 0.25, 0.25, 0.8503], ["P", "2b", 0.75, 0.25, 0.5]], "relaxed_in": "r²SCAN", "starting_structure": "a calculated one from the Open Quantum Materials Database"}, "values": {"filled_shells": {"La 5d": {"electrons_per_atom": 2.3, "centre_eV": -3.02, "lower_mark_eV": null, "upper_mark_eV": -0.4}, "La 4f": {"electrons_per_atom": 0.2, "centre_eV": -2.05, "lower_mark_eV": -5.4, "upper_mark_eV": -0.3}, "Ni 3d": {"electrons_per_atom": 8.8, "centre_eV": -2.32, "lower_mark_eV": -4.1, "upper_mark_eV": -1.2}, "Ir 5d": {"electrons_per_atom": 8.1, "centre_eV": -2.56, "lower_mark_eV": -4.5, "upper_mark_eV": -1.0}, "Sn 5s": {"electrons_per_atom": 1.3, "centre_eV": -8.07, "lower_mark_eV": -9.3, "upper_mark_eV": -3.4}, "Sn 5p": {"electrons_per_atom": 2.7, "centre_eV": -3.27, "lower_mark_eV": -5.4, "upper_mark_eV": -0.8}, "P 3p": {"electrons_per_atom": 3.7, "centre_eV": -3.98, "lower_mark_eV": -6.6, "upper_mark_eV": -1.2}}, "states_at_the_fermi_level_per_eV_per_atom": 0.56, "mean_states_per_eV_per_atom_in_ranges_from_the_fermi_level": {"−1.5 to 0 eV": 0.7, "−0.3 to 0 eV": 0.53, "0 to 0.3 eV": 0.38, "0 to 1.5 eV": 0.45}, "shares_at_the_fermi_level_percent": {"La 5d": 24, "Ni 3d": 23, "Ir 5d": 17, "P 3p": 13, "Sn 5p": 10, "La 4f": 3, "Sn 5s": 1, "the rest": 9}, "states_at_the_fermi_level_per_eV_per_atom_of_its_element": {"La 5d": 0.68, "La 4f": 0.085, "Ni 3d": 0.65, "Ir 5d": 0.47, "Sn 5s": 0.021, "Sn 5p": 0.29, "P 3p": 0.36}}, "ground_state": {"method": "r²SCAN", "program": "our DFT code", "energy_above_hull_meV_per_atom": 80, "magnetic_order": "none"}, "notes_on_the_results": {"notes": ["Part of La 5d lies far down, among the s bands, which pull its lower mark down to −8.6 eV, so that isn't given as a value.", "Within 1.5 eV of the Fermi level the density of states, per eV and atom and averaged over about 0.1 eV, is highest (1.35) at the lower end of that range. Within 1.5 eV of the Fermi level it is lowest (0.17) at +0.50 eV."]}, "run_times": {"this_property": ["Our DFT code, r²SCAN single point with density of states (10 atoms, 256 k-points, 1,575-point k-mesh for the density of states): 23 s on 16 vCPUs (Intel Xeon)."]}}